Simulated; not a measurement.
{"formula": "Y3Mg2Au3Zn", "space_group": "Amm2", "property": "relaxed structure and formation energy", "method": {"name": "r²SCAN", "program": "our DFT code", "known_error": "On alloys and other crystals with few anions or none in our tests, it missed measured formation enthalpies by 0.05 eV per atom and volumes by 1.5% on average. Its competing phases and elements may have used one too. Put on one zero, their energies agreed within 0.13 meV per atom in nine of ten, but about one magnetic run in fifty ended in another state."}, "notes": ["A learned potential took the relaxation's first steps, and DFT finished it. No distortion of lower symmetry was looked for, except any that an order of spins or orbitals brings, so the crystal may be unstable against one.", "The values with spin–orbit coupling rest on a further run, with no atom moved. All the others leave it out. In our tests on six compounds, our DFT code and VASP differed by 0.01 eV per atom on average in the coupling's effect on the formation energy.", "The hull is built from a list of measured and predicted phases of these elements, in the same method. Most of those were relaxed by a learned potential and then loosely by DFT, which in a few left the potential's cell as it was.", "In our tests the cohesive energies of 22 transition metals missed by 0.4 eV per atom on average, and a compound carries its elements' errors in proportion.", "The states at the Fermi level are averaged over about 0.1 eV.", "A label such as Y1 counts that element's sites, in the structure's order.", "Our list of phases has no other structure of this formula, so none was compared."], "structure": {"cell": {"a": 4.029, "b": 13.064, "c": 7.49}, "sites": [["Y", "2a", 0, 0, 0], ["Y", "4d", 0, 0.1987, 0.3639], ["Mg", "4e", 0.5, 0.1211, 0.6969], ["Au", "2a", 0, 0, 0.5697], ["Au", "4e", 0.5, 0.1688, 0.0699], ["Zn", "2b", 0.5, 0, 0.3225]], "relaxed_in": "r²SCAN", "before_relaxation": {"source": "a guess, made by putting other elements into another crystal's structure, and relaxing or resizing it with learned potentials", "space_group": "Amm2", "cell": {"a": 3.921, "b": 13.18, "c": 7.643}, "sites": [["Y", "2a", 0, 0, 0], ["Y", "4d", 0, 0.1979, 0.36], ["Mg", "4e", 0.5, 0.1214, 0.6962], ["Au", "2a", 0, 0, 0.5644], ["Au", "4e", 0.5, 0.1701, 0.0662], ["Zn", "2b", 0.5, 0, 0.3163]]}}, "values": {"formation_energy_eV_per_atom": -0.744, "energy_above_hull_meV_per_atom": 0, "cohesive_energy_eV_per_atom": 3.8, "band_gap_eV": 0.0, "states_at_fermi_level_per_eV_per_atom": 0.68, "unenhanced_sommerfeld_coefficient_mJ_per_K2_per_mol_of_atoms": 1.61, "density_g_per_cm3": 8.19, "volume_Å3_per_atom": 21.9, "magnetic_order": "none", "formation_energy_with_spin_orbit_eV_per_atom": -0.776, "band_gap_with_spin_orbit_eV": 0.0, "states_at_fermi_level_with_spin_orbit_per_eV_per_atom": 0.66, "dimensions_of_bonding": 3, "is_polar": true, "nearest_neighbours_Å": {"Mg–Au": 2.73, "Au–Zn": 2.74, "Y–Au": 3.01}, "neighbours": {"Y1": "5 Au (4 at 3.03 and 1 at 3.22 Å), 2 Zn at 3.14 Å and 4 Mg at 3.42 Å", "Y2": "5 Au (2 at 3.01, 1 at 3.02 and 2 at 3.07 Å), 2 Zn at 3.30 Å and 4 Mg (2 at 3.34 and 2 at 3.36 Å)", "Mg": "4 Au (2 at 2.73, 1 at 2.86 and 1 at 2.91 Å), 1 Mg at 3.16 Å, 1 Zn at 3.22 Å and 6 Y (2 at 3.34, 2 at 3.36 and 2 at 3.42 Å)", "Au1": "4 Mg at 2.73 Å, 2 Zn at 2.74 Å and 3 Y (2 at 3.02 and 1 at 3.22 Å)", "Au2": "2 Mg at 2.86 and 2.91 Å, 1 Zn at 2.91 Å and 6 Y (2 at 3.01, 2 at 3.03 and 2 at 3.07 Å)", "Zn": "4 Au (2 at 2.74 and 2 at 2.91 Å), 6 Y (2 at 3.14 and 4 at 3.30 Å) and 2 Mg at 3.22 Å"}, "shortest_distances_of_other_pairs_Å": {"Y–Y": 3.76}, "lowest_mixture_of_other_formulas": [{"formula": "YMgAu", "space_group": "P-62m", "share_of_atoms": 0.667, "formation_energy_eV_per_atom": -0.738, "structure_is_from": "the Materials Project"}, {"formula": "YAuZn", "space_group": "Pnma", "share_of_atoms": 0.333, "formation_energy_eV_per_atom": -0.749, "structure_is_by_analogy": true}], "energy_above_that_mixture_meV_per_atom": -2}, "notes_on_the_results": {"notes": ["The formation energy is relative to hcp Y (ferromagnetic in r²SCAN, unlike the real metal; the moments lower it by about 40 meV per atom), hcp Mg, fcc Au and hcp Zn.", "The relaxed crystal is itself among the listed phases, one built by analogy with a form of Ce₃Mg₂Au₃In.", "No lower state came from starting with parallel or opposed spins."]}, "run_times": {"relaxation_and_ground_state": ["The learned potential PET-MAD, first guess at the structure, which DFT may not use (9 atoms): 15 s on 4 vCPUs (AMD EPYC).", "Our DFT code, r²SCAN single point, 8 runs (9 atoms): from 14 s (192 k-points, light settings) to 36 s (480 k-points) on 4 vCPUs (AMD EPYC), summing to 3.5 min.", "Our DFT code, r²SCAN single point, 5 runs (spin-polarised, light settings): from 10 s (9 atoms, 168 k-points) to 26 s (18 atoms, 84 k-points) on 16 vCPUs (AMD EPYC), summing to 1.7 min.", "Our DFT code, r²SCAN relaxation, 2 runs (9 atoms, 5 steps): 13 s (180 k-points) and 27 s (480 k-points) on 16 vCPUs (AMD EPYC).", "Our DFT code, r²SCAN single point with band energies (9 atoms, 224 k-points, bands at 197 k-points): 22 s on 16 vCPUs (AMD EPYC).", "Our DFT code, r²SCAN single point with density of states (9 atoms, 96 k-points, 768-point k-mesh for the density of states): 13 s on 16 vCPUs (AMD EPYC).", "Our DFT code, r²SCAN+SOC single point with density of states (9 atoms, 96 k-points, 768-point k-mesh for the density of states): 33 s on 16 vCPUs (AMD EPYC).", "Together these used 70 vCPU-minutes."]}}